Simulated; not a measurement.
{"title": "Diffusion of B through orthorhombic MoN, as an interstitial", "series": ["B in conducting nitrides, between the sites", "Light impurities in orthorhombic MoN, between the sites"], "method": "Plane-wave PAW DFT in VASP 6.6.1, in a neutral periodic cell of the ideal crystal, of fixed size, with no spin–orbit coupling. The supercells have no spin, though PBEsol tested the guest's main structures for a moment. The learned potentials PET-OMat-S 1.0 and PET-MAD-S 1.6 proposed structures and shaped the optimiser's steps, and give none of the values. r²SCAN relaxed them with quicker settings: a coarse 2×2×2 k-mesh, a smearing of 0.2 eV, a cutoff of 400 eV, and softer PAW datasets, some with fewer semicore shells. Those also gave the guest's force constants, by central differences with the host held still. Its final energies are single points at 500 eV, with the recommended or harder datasets, on a 6×6×5 mesh in the coarse mesh's density (Harris's energy), extrapolated from a smearing of 0.1 eV to none. For those each structure was given any symmetry that it had within 0.1 Å, and stretched to those datasets' lattice, which was relaxed at 800 eV. r²SCAN+rVV10, PBEsol and RPBE gave single points at those structures on the coarse mesh, stretched to each one's own lattice (for r²SCAN+rVV10 only to first order, by the pressure), and take r²SCAN's correction for the mesh and its force constants. Each relaxed its own gases and elements.", "search": "Between them the potentials found 29 forms and tried 133 paths. r²SCAN's runs on those that could matter numbered 58 for single points, 5 for relaxations and 5 for searches for saddles. Each new saddle that converged was followed down to its ends. Twenty random cases were searched again, harder and from another seed but with the same potentials. They gave no path that was over 0.02 eV (1%) lower. The guest may push out a host atom that stays near, but the crystal has no other defect. In a real film, grain boundaries are often much faster than the lattice.", "definitions": "A migration barrier is the highest saddle of the lowest path found on which the guest can travel without end in those directions, over its lowest form. Directions are on the conventional cell's three axes. The diffusivity is a lone interstitial's, from harmonic transition-state theory for each hop found, summed over the crystal's network of them. It counts only the guest's own vibrations, and leaves out the host's, tunnelling, recrossing, expansion, melting and changes of phase. The theory fails where a barrier is under a few kT, and an error of 0.1 eV is 0.75 decades at 400 °C. The activation energy and D₀ are those of the tangent to ln D against 1/kT. The permeability is the interstitials' steady flux times a film's thickness, with 1 bar of each named gas on one side and no guest on the other. It assumes a dilute solution, surfaces in equilibrium with the gases, and that no compound of the guest forms, so under a reactive gas it's only a coefficient, to be scaled down to the guest's real activity. A relaxation volume is the defect's swelling of the crystal at a fixed shape: the rise in the cell's pressure times its volume, over the bulk modulus for an even scaling of the perfect crystal. A free crystal's can differ much where the crystal is anisotropic or its atoms shift under pressure, and a small one even in sign. The strain energy is roughly what the even swelling would release, and hasn't been taken off.", "known_errors": "The main method was set against measurements of B, C, N or O in compounds: 1 of its activation energies was off by 8% (0.17 eV too high). That had too few cases for a verdict. Any other quantity here is unchecked. In tests, a still finer mesh moved barriers by up to 0.04 eV (3%) in eight cases, harder datasets at 600 eV by up to 0.01 eV (1%) in six, and a self-consistent density by as much in five. The fine mesh's own correction can be 0.2 eV (about 10%), so the path that the coarse one chose may not be quite the lowest. The cell's size wasn't tested. Relaxation volumes come from the coarse mesh, and were up to 12% off for five interstitials, and probably about 20% for copper's vacancy, though one doubtful test gave 50%. A hop that seemed to lie well under the highest had only one single point, which can miss its top.", "host": {"name": "orthorhombic MoN", "structure": "MnP type, a distortion of the NiAs stacking, as a model of the hexagonal δ phase, which is unstable at 0 K in r²SCAN", "space_group": "Pnma (62)", "r²SCAN lattice constants, Å": [5.625, 2.857, 5.024], "r²SCAN bulk modulus, under a uniform stretch with no relaxation, GPa": 370, "supercell": "96 sites, about 10 Å or more from their images", "formation energy, eV per atom": {"r²SCAN": -0.5, "r²SCAN+rVV10": -0.58, "PBEsol": -0.61, "RPBE": -0.23}, "r²SCAN mean Bader charges, e": {"Mo": 1.46, "N": -1.46}}, "traps": "In r²SCAN, the Mo vacancy binds this guest by 2.64 eV. In r²SCAN, the N vacancy binds this guest by 4.31 eV. With vacancies in equilibrium, r²SCAN has at most about 10^-16 of the guests as interstitials at 400 °C. So a measured diffusivity would be that much lower, unless the guest moves faster with vacancies, which wasn't calculated. Such traps lower the effective diffusivity, but not the steady permeation by interstitials.", "values": {"migration barrier within the (1 0 0) plane, eV": {"static": {"r²SCAN": 1.23, "r²SCAN+rVV10": 1.2, "PBEsol": 1.41, "RPBE": 1.31}, "with zero-point energies": {"r²SCAN": 1.2, "r²SCAN+rVV10": 1.17, "PBEsol": 1.4, "RPBE": 1.3}}, "migration barrier in all three dimensions, eV": {"static": {"r²SCAN": 2.15, "r²SCAN+rVV10": 2.14, "PBEsol": 2.63, "RPBE": 2.37}, "with zero-point energies": {"r²SCAN": 2.11, "r²SCAN+rVV10": 2.1, "PBEsol": 2.61, "RPBE": 2.34}}, "agreement": "r²SCAN, r²SCAN+rVV10, PBEsol and RPBE put the lowest static barrier from 1.20 to 1.41 eV, a spread of 17% of r²SCAN's value.", "diffusivity in the fastest direction": {"direction, in r²SCAN at 400 °C": "along [0 0 1]", "log₁₀ D, with D in m²/s": {"100 °C": {"r²SCAN": -22.4, "r²SCAN+rVV10": -22.0, "PBEsol": -25.0, "RPBE": -23.9}, "400 °C": {"r²SCAN": -15.2, "r²SCAN+rVV10": -15.0, "PBEsol": -16.5, "RPBE": -16.0}, "800 °C": {"r²SCAN": -11.9, "r²SCAN+rVV10": -11.8, "PBEsol": -12.7, "RPBE": -12.3}}, "activation energy at 400 °C, eV": {"r²SCAN": 1.19, "r²SCAN+rVV10": 1.16, "PBEsol": 1.39, "RPBE": 1.31}, "log₁₀ D₀ at 400 °C, with D₀ in m²/s": {"r²SCAN": -6.2, "r²SCAN+rVV10": -6.3, "PBEsol": -6.1, "RPBE": -6.2}}, "diffusivity in the slowest direction": {"direction, in r²SCAN at 400 °C": "along [1 0 0]", "log₁₀ D, with D in m²/s": {"100 °C": {"r²SCAN": -35.1, "r²SCAN+rVV10": -34.9, "PBEsol": -41.5, "RPBE": -38.3}, "400 °C": {"r²SCAN": -22.4, "r²SCAN+rVV10": -22.3, "PBEsol": -25.8, "RPBE": -24.2}, "800 °C": {"r²SCAN": -16.6, "r²SCAN+rVV10": -16.5, "PBEsol": -18.6, "RPBE": -17.7}}, "activation energy at 400 °C, eV": {"r²SCAN": 2.1, "r²SCAN+rVV10": 2.08, "PBEsol": 2.6, "RPBE": 2.35}, "log₁₀ D₀ at 400 °C, with D₀ in m²/s": {"r²SCAN": -6.7, "r²SCAN+rVV10": -6.8, "PBEsol": -6.3, "RPBE": -6.6}}, "log₁₀ of the permeability in the fastest direction, in atoms m⁻¹ s⁻¹": {"under B₂H₆ and H₂": {"100 °C": {"r²SCAN": -33.5, "r²SCAN+rVV10": -33.3, "PBEsol": -36.7, "RPBE": -31.7}, "400 °C": {"r²SCAN": -6.1, "r²SCAN+rVV10": -6.0, "PBEsol": -7.9, "RPBE": -5.1}, "800 °C": {"r²SCAN": 6.7, "r²SCAN+rVV10": 6.7, "PBEsol": 5.5, "RPBE": 7.3}}}}, "the lowest form, in r²SCAN": {"form": "The guest is on a site of N, 0.36 Å from its centre. An atom of N (1.4 Å from the guest) lies off the sites, or shares one.", "guest's nearest atoms' distances, Å": {"N": [1.35]}, "guest's Bader charge, e": 0.39, "guest's Bader volume, Å³": 6.0, "quanta of the guest's vibrations, meV": [57, 68, 142], "relaxation volume, Å³": 12.3, "strain energy of the fixed cell, eV": 0.18, "atoms around the guest (x y z from it, Å)": "N -1.35 -0.03 0.03; Mo 1.24 -0.11 1.68; Mo 1.23 1.54 -0.71; Mo 1.22 -1.58 -0.73; Mo -1.73 1.59 -1.03; Mo -1.75 -1.65 -1.00; Mo -1.72 0.01 1.98; N -0.35 2.83 0.06; N -0.20 -1.46 -2.46; N -0.36 -2.86 0.05; N -0.17 1.40 2.54; N -0.22 -1.43 2.54; N -0.20 1.46 -2.54; N 2.46 -0.02 -1.68; N 2.63 1.40 0.88; N 2.68 -1.44 0.82; Mo 1.16 -2.82 1.57; N -3.03 1.49 0.87; Mo 1.15 2.90 1.58"}, "the highest saddle for travel within the (1 0 0) plane, in r²SCAN": {"on a hop in which": "the guest moves 1.67 Å", "form": "The guest lies 0.87 Å from the nearest site, which is one of N. Site with no atom of its own within 0.7 Å: N (0.9 Å from the guest). An atom of N (1.4 Å from the guest) lies off the sites, or shares one.", "guest's nearest atoms' distances, Å": {"N": [1.35]}, "guest's Bader charge, e": 0.56, "guest's Bader volume, Å³": 5.3, "quanta of the guest's vibrations across the path, meV": [85, 121], "relaxation volume, Å³": 10.5, "strain energy of the fixed cell, eV": 0.13, "atoms around the guest (x y z from it, Å)": "N 0.67 -0.98 -0.65; Mo -1.43 -0.85 1.26; Mo -1.40 0.88 -1.31; Mo 1.55 -0.79 1.34; Mo 1.53 0.80 -1.46; N 0.00 0.79 2.12; N 0.23 2.32 -0.45; Mo -1.26 -2.13 -1.20; Mo -1.31 2.26 1.06; N -2.78 0.73 0.35; N 2.83 0.73 0.35; N 0.03 -2.13 2.07; Mo 1.52 2.21 1.34; N 0.01 0.71 -2.97; Mo 1.64 -2.34 -1.56; N -2.59 -0.70 -2.18"}, "the highest saddle for travel in all three dimensions, in r²SCAN": {"on a hop in which": "the guest moves 1.23 Å and an atom of N moves 1.1 Å", "form": "The guest lies 1.26 Å from the nearest site, which is one of N.", "guest's nearest atoms' distances, Å": {"N": [1.43, 1.81]}, "guest's Bader charge, e": 0.89, "guest's Bader volume, Å³": 4.3, "quanta of the guest's vibrations across the path, meV": [78, 109], "relaxation volume, Å³": 10.8, "strain energy of the fixed cell, eV": 0.14, "atoms around the guest (x y z from it, Å)": "N 1.42 0.15 0.09; N -1.22 -1.18 -0.64; Mo -0.12 -1.46 1.34; Mo -0.06 0.26 -1.97; Mo -0.13 1.74 1.13; N -1.48 1.65 -0.78; N -1.62 0.16 1.92; N 1.22 -2.69 0.13; N 1.41 -1.24 -2.39; Mo 2.81 0.24 -1.43; Mo 2.76 -1.34 0.83; Mo -2.85 0.10 -1.42; Mo -0.06 -2.73 -1.66; Mo -2.88 -1.18 0.85; N 1.22 3.00 0.08; N 1.44 1.62 -2.46; Mo 2.75 1.67 0.83; N 1.42 -1.31 2.71; N 1.42 1.62 2.59; Mo -2.90 1.54 0.82; Mo -0.07 0.23 3.38; Mo -0.08 3.00 -1.68"}, "path": {"about": "These hops can be repeated without end, with any steps between forms that differ by under 0.35 Å, which are taken to have no barrier and aren't listed. Energies here are r²SCAN's with the quicker settings, which can be 0.1 eV or more off, over form A, which is the lowest. A form with no energy wasn't fully relaxed in DFT, and its shape may be a learned potential's.", "forms": {"A": {"energy, eV": 0.0, "form": "The guest is on a site of N, 0.36 Å from its centre. An atom of N (1.4 Å from the guest) lies off the sites, or shares one.", "guest's nearest atoms' distances, Å": {"N": [1.35]}}, "B": {"energy, eV": 0.13, "form": "The guest lies 1.65 Å from the nearest site, which is one of N.", "guest's nearest atoms' distances, Å": {"N": [1.56, 1.58, 1.58]}}}, "hops": [{"from": "A", "to": "B", "in which": "the guest moves 1.67 Å", "top, eV": 1.26}, {"from": "B", "to": "A", "in which": "the guest moves 1.67 Å", "top, eV": 1.26}]}, "run_times": ["a perfect crystal, relaxed in r²SCAN in VASP, 4 runs (1 to 12 atoms): 80 to 1,858 s each on 32 vCPUs (AMD EPYC, Intel Xeon).", "a perfect crystal, relaxed in PBEsol in VASP, 3 runs (1 to 12 atoms): 40 to 996 s each on 32 vCPUs (AMD EPYC, Intel Xeon).", "a perfect crystal, relaxed in RPBE in VASP, 3 runs (1 to 12 atoms): 49 to 1,323 s each on 32 vCPUs (AMD EPYC).", "a perfect crystal, relaxed in r²SCAN+rVV10 in VASP, 3 runs (1 to 12 atoms): 50 to 1,572 s each on 32 vCPUs (AMD EPYC, Intel Xeon).", "a reference gas, relaxed in r²SCAN in VASP, with its vibrations, 3 runs (2 to 8 atoms): 197 to 926 s each on 16 vCPUs (AMD EPYC).", "a reference gas, relaxed in PBEsol in VASP, with its vibrations, 3 runs (2 to 8 atoms): 131 to 347 s each on 16 vCPUs (AMD EPYC).", "a reference gas, relaxed in RPBE in VASP, with its vibrations, 3 runs (2 to 8 atoms): 90 to 338 s each on 16 vCPUs (AMD EPYC).", "a reference gas, relaxed in r²SCAN+rVV10 in VASP, with its vibrations, 3 runs (2 to 8 atoms): 550 to 2,376 s each on 16 vCPUs (AMD EPYC).", "single points in r²SCAN and r²SCAN+rVV10 in VASP, with Bader charges by critic2, and r²SCAN's levels on the fine mesh, 7 runs (96 to 97 atoms): 2,919 to 9,854 s each on 32 vCPUs (AMD EPYC, Intel Xeon).", "a PBEsol single point in VASP, on the coarse mesh, 7 runs (96 to 97 atoms): 444 to 960 s each on 16 vCPUs (AMD EPYC, Intel Xeon).", "a RPBE single point in VASP, on the coarse mesh, 7 runs (96 to 97 atoms): 510 to 729 s each on 16 vCPUs (AMD EPYC, Intel Xeon).", "a search for forms and paths with the learned potential PET-OMat-S 1.0, which only proposes structures (97 atoms): 1,212 s on 8 vCPUs (AMD EPYC).", "a search for forms and paths with the learned potential PET-MAD-S 1.6, which only proposes structures (97 atoms): 2,239 s on 8 vCPUs (AMD EPYC).", "the choice of the next runs, with any further paths from the learned potential PET-OMat-S 1.0, 12 runs: 2 to 462 s each on 4 vCPUs (AMD EPYC, Intel Xeon).", "a r²SCAN single point in VASP, to screen a proposed structure, 58 runs (97 atoms): 367 to 1,178 s each on 16 vCPUs (AMD EPYC, Intel Xeon).", "a r²SCAN relaxation in VASP, with the guest's force constants, 5 runs (97 atoms): 1,596 to 4,085 s each on 32 vCPUs (AMD EPYC, Intel Xeon).", "a r²SCAN search for a saddle in VASP, with the guest's force constants and a descent to its ends, 5 runs (97 atoms): 3,801 to 6,616 s each on 32 vCPUs (AMD EPYC, Intel Xeon).", "PBEsol single points in VASP, with and without spin, 2 runs (97 atoms): 1,098 to 1,515 s each on 16 vCPUs (AMD EPYC, Intel Xeon)."]}